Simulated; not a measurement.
{"property": "core-level binding energies and their shifts (XPS)", "surface": "amorphous Si₃N₄ with 4.3 NH₂ and 4.3 NH per nm²", "species": "CO (carbon monoxide), after a reaction on the surface. Its C is bonded to 1 N and 1 Si of the surface. It has gone into one of the slab's bonds. Within the slab 1 Si–N bond opened.", "structure_from": "r²SCAN+rVV10 in our DFT code relaxed it, after a search with a learned potential. That search was for the whole adsorbate and met this product on the way, so other products may lie lower, and the barrier to it wasn't calculated. In that functional it lies at -0.94 eV from the clean slab and the free adsorbate.", "series": ["Core levels of the products of the adsorption of light diatomic gases on amorphous Si₃N₄ with 4.3 NH₂ and 4.3 NH per nm², changing the molecule", "Core levels of the products of the adsorption of CO on NHx-ended silicon nitride, changing its form and face"], "slab": "The slab was cut from a glass that learned NEP potentials quenched from the melt, and that r²SCAN+rVV10 relaxed to zero stress. Its lower part is held, and the cut bonds there are capped with H. The learned PET-MAD-S 1.6 annealed both the glass and the slab's top, and r²SCAN+rVV10 then chose among several forms. Here its cell has 31 Si, 46 N, 28 H, C and O in all, on 1.16 nm², which makes 0.86 of the added species per nm². This is one patch of 1.2 nm² of one glass, whose sites differ from each other and from other patches'. Its top has tetrahedra that share an edge, which may be unusually reactive. The clean face is metastable, as a rearranged form of a slab of 105 atoms lies about 2.9 eV lower in r²SCAN+rVV10.", "definition": "A binding energy is the energy that takes one electron out of that atom's core shell, with the other electrons relaxed and the nuclei held, as in the main line of an X-ray photoelectron spectrum (XPS). It counts from the clean face's vacuum level, with the substrate's own lines held where they are on the clean face, as spectra are aligned in practice. A measured spectrum counts from the sample's Fermi level, and so lies several eV lower, so it's the distances between the lines here, the substrate's included, that compare with one. A shift is this line less the other, so that a positive one is a higher binding energy. Its initial-state part is the change in the depth of the shell's Kohn–Sham level without a hole, and its final-state part is the rest, which is negative where the hole is better screened. Satellites, multiplets and vibrations are left out.", "method": "Plane-wave PAW DFT in VASP 6.6.1, in r²SCAN, HSE06 and PBEsol, all on that one structure, with a cutoff of 450 eV, real-space projectors, Gaussian smearing of 0.05 eV, the Γ point, and the Coulomb kernel cut off across the vacuum. The PAW files are Si_GW, N_GW, H, C and O. Each energy is the difference of two self-consistent total energies, with and without the hole (ΔSCF). The hole is spherical and has no spin, and the rest of the core is frozen. The runs have no spin. The electron leaves the slab. Our own classical correction turns the thin slab, with a hole in every cell, into a thick solid with one hole. It treats the hole as a charge in a layered dielectric (after Komsa and Pasquarello, Phys. Rev. Lett. 110, 095505, 2013), whose permittivity is the slab's own answer to a field in r²SCAN. With a hole the bands' fillings are held, with few or no empty bands, so VASP's warnings of too few bands and of their order are expected. The energy is minimised until a step gains under 3 meV, or for at most 16 steps (twice, if those still gain over 30), in PBEsol from the ground state's orbitals, and then in each other functional from the last one's. That aims at the state which grows out of the ground state, though where the hole pulls an empty level down, electrons can drift into it. Charges are Bader's, from critic2, and count the hole's own. They're only a rough guide to a shift, since a hole makes its atom's basin swell, and the border between two atoms of one element moves easily. So a species' gain of Bader electrons overstates what the hole draws from the slab, most of all where its atom is bonded to the surface. A bond here is a distance within about 0.4 Å of the sum of two covalent radii.", "scale": "The calculation gives only differences, so each functional is made to match one measured line of each element, which no shift depends on: C 1s at 290.84 eV in CH4 gas (as given by Wang and Chong, 2025); O 1s at 539.9 eV in H2O gas (as given by Ozaki et al., 2016); Si 2p3/2 at 107.1 eV in SiH4 gas (our estimate from the 107.3 eV that Ozaki et al., 2016 give for Si 2p, which we take for the doublet's centre); N 1s at 405.52 eV in NH3 gas (as given by Jana and Herbert, 2023).", "known_errors": "Our lab check was on OH, water and small molecules on oxides, half of them on TiO₂. r²SCAN missed 14 measured shifts between two lines of one element in one sample by 0.30 eV on average, or 11% of their mean size (HSE06 by 0.31 eV and PBEsol by 0.29 eV), and by 1.1 at most, and had the right sign in 14 of the 14 of 0.2 eV or more. It missed 4 distances between lines of unlike elements by 0.34 eV on average, or 0.16% (HSE06 by 0.26 eV and PBEsol by 0.53 eV), and by 0.5 at most. That met our own marks. It had no case like this one, with such a species on this sort of substrate, so these values' errors may be larger. On the molecules by which we chose the PAW files, r²SCAN's shifts differed on average from those of all-electron PySCF, whose whole core relaxes, by 0.05 eV for C (1%; 10 molecules; 0.03 eV in the final-state part alone), 0.03 eV for O (2%; 8 molecules; 0.05 eV in the final-state part alone), 0.18 eV for Si (7%; 6 molecules; 0.11 eV in the final-state part alone) and 0.04 eV for N (1%; 8 molecules; 0.02 eV in the final-state part alone). In tests on a few insulators and semiconductors, a line moved by 0.03 eV on average and 0.16 at most with the holes twice as far apart, at the same coverage (21 holes, in PBEsol); by 0.03 eV on average and 0.10 at most with a thicker slab (9 holes, in PBEsol); by 0.01 eV on average and 0.08 at most with a finer k-mesh (15 holes, in PBEsol); by 0.03 eV on average and 0.13 at most with a cutoff of 600 eV and exact projectors (9 holes, in r²SCAN). Between our thin slabs of one compound, the distance of the substrate's own lines from each other varies by up to about 0.4 eV (0.7 in SrTiO₃). No shift of a surface species from a free molecule was checked against measurements, and such a one also has the error of the face's vacuum level. The lines are for this coverage, and include the field of the species in the other cells. In three PBEsol tests outside metals, a quarter of the coverage moved a line by 0.14 to 0.37 eV, or 14 to 27% of the species' change to the vacuum level. A line also depends on its structure: bonds 0.02 Å shorter moved one molecule's Hf 4f by 0.22 eV.", "substrate": {"about": "Its own lines are of a hole on one atom near the clean slab's middle, which is only 5 Å under its outermost atoms, moved by their initial-state shifts to the mean of that element's atoms there.", "binding_energy_eV": {"Si 2p3/2": {"r²SCAN": 105.23, "HSE06": 105.27, "PBEsol": 105.11}, "N 1s": {"r²SCAN": 401.02, "HSE06": 401.07, "PBEsol": 401.17}}, "standard_deviation_of_those_atoms'_levels_in_r²SCAN_eV": {"Si": 0.29, "N": 0.36}, "electronic_permittivity_in_the_slab's_middle_in_r²SCAN": 4.1, "change_of_the_vacuum_level_from_the_clean_face's_in_r²SCAN_eV": 0.57}, "lines": [{"line": "C 1s", "atom": "C1", "which_is": "C in CO, bonded to O, and to N and Si of the surface", "atoms_like_it_with_itself": 1, "bond_lengths_ang": {"O": [1.23], "surface N": [1.37], "surface Si": [1.91]}, "height_over_the_clean_face's_outermost_heavy_atom_ang": -0.5, "doubt": "Its energy was slow to settle, probably as electrons drifted into a level that the hole pulls down. So every functional's value may include some or all of that transfer, and a measured line may be split, or lie higher. ", "binding_energy_eV": {"r²SCAN": 290.54, "HSE06": 290.8, "PBEsol": 290.52}, "shifts": [{"from": "free CO's C bonded to O", "eV": {"r²SCAN": -5.8, "HSE06": -5.72, "PBEsol": -5.87}, "initial-state_part_in_r²SCAN_eV": -1.75, "final-state_part_in_r²SCAN_eV": -4.05}], "in_r²SCAN": {"bader_charge_without_and_with_the_hole_e": [0.84, 0.0], "species'_gain_of_bader_electrons_with_the_hole": 1.06, "correction_for_the_hole's_images_already_included_eV": 2.36}}, {"line": "O 1s", "atom": "O2", "which_is": "O in CO, bonded to C", "atoms_like_it_with_itself": 1, "bond_lengths_ang": {"C": [1.23]}, "height_over_the_clean_face's_outermost_heavy_atom_ang": 0.4, "binding_energy_eV": {"r²SCAN": 534.82, "HSE06": 534.8, "PBEsol": 534.9}, "shifts": [{"from": "free CO's O bonded to C", "eV": {"r²SCAN": -7.83, "HSE06": -7.8, "PBEsol": -7.84}, "initial-state_part_in_r²SCAN_eV": -4.48, "final-state_part_in_r²SCAN_eV": -3.35}], "in_r²SCAN": {"bader_charge_without_and_with_the_hole_e": [-1.22, -0.7], "species'_gain_of_bader_electrons_with_the_hole": 0.48, "correction_for_the_hole's_images_already_included_eV": 2.46}}, {"line": "Si 2p3/2", "atom": "Si3", "which_is": "surface Si bonded to 3 N, and to C of the species", "atoms_like_it_with_itself": 1, "bond_lengths_ang": {"N": [1.69, 1.72, 1.72], "species C": [1.91]}, "height_over_the_clean_face's_outermost_heavy_atom_ang": -2.4, "binding_energy_eV": {"r²SCAN": 104.74, "HSE06": 104.81, "PBEsol": 104.65}, "shifts": [{"from": "the substrate's own line", "eV": {"r²SCAN": -0.49, "HSE06": -0.46, "PBEsol": -0.46}, "initial-state_part_in_r²SCAN_eV": -0.53, "final-state_part_in_r²SCAN_eV": 0.04}], "in_r²SCAN": {"bader_charge_without_and_with_the_hole_e": [3.01, 2.73], "correction_for_the_hole's_images_already_included_eV": 2.21}}, {"line": "N 1s", "atom": "N4", "which_is": "surface N bonded to H and Si, and to C of the species", "atoms_like_it_with_itself": 1, "bond_lengths_ang": {"H": [1.01], "Si": [1.77], "species C": [1.37]}, "height_over_the_clean_face's_outermost_heavy_atom_ang": -0.4, "binding_energy_eV": {"r²SCAN": 402.71, "HSE06": 402.74, "PBEsol": 402.78}, "shifts": [{"from": "the substrate's own line", "eV": {"r²SCAN": 1.69, "HSE06": 1.67, "PBEsol": 1.62}, "initial-state_part_in_r²SCAN_eV": 1.21, "final-state_part_in_r²SCAN_eV": 0.48}], "in_r²SCAN": {"bader_charge_without_and_with_the_hole_e": [-1.6, -1.37], "correction_for_the_hole's_images_already_included_eV": 2.41}}], "agreement_of_the_functionals": {"shifts_whose_sign_they_agree_on": 4, "shifts_whose_sign_they_disagree_on": 0, "their_mean_span": "0.07 eV, or 2% of the shifts' mean size"}, "clean_face's_top_atoms'_binding_energies_in_r²SCAN_eV": ["N bonded to 2 H and Si, 1.0 Å deep: 402.50", "Si bonded to 4 N, 2.6 Å deep: 105.38", "N bonded to H and 2 Si, 2.2 Å deep: 401.38", "N bonded to 3 Si, 3.2 Å deep: 400.43", "N bonded to 3 Si, 3.0 Å deep: 401.13"], "structure": {"about": "In Å, with z along the outward normal. The atoms with lines are numbered, and the rest of the species and the slab's nearest atoms follow.", "cell_ang": [[10.728, 0.0, 0.0], [0.593, 10.854, 0.0], [0.0, 0.0, 20.0]], "atoms": ["C1 0.00 0.00 0.00", "O2 -0.68 -0.47 0.92", "Si3 -0.45 0.17 -1.85", "N4 1.30 0.43 0.12", "H 1.76 0.32 1.01", "N -2.10 0.51 -1.99", "N 0.15 -1.28 -2.55", "N 0.68 1.34 -2.39", "Si 2.03 1.02 -1.37", "H -3.25 -0.64 0.52", "H 0.90 -2.50 -0.09", "N 2.79 2.54 -0.98", "Si -3.09 -0.86 -1.75", "N 2.83 -0.33 -2.18", "Si 1.74 -1.26 -3.18", "Si -2.54 1.99 -2.80", "N -1.26 2.12 -3.96", "Si -0.92 -2.60 -2.85", "Si 0.18 2.75 -3.32", "N -2.25 -2.32 -1.81", "N -3.93 -0.73 -0.24", "H -2.32 -2.97 -1.03"]}, "run_times": ["the ground state of a slab in VASP, in PBEsol and then r²SCAN and then HSE06, with its answer to a field (107 atoms): 381 s on 16 vCPUs (Intel Xeon).", "a core hole of a slab in VASP, in PBEsol and then r²SCAN and then HSE06, 4 runs (107 atoms): 241 to 456 s each on 16 vCPUs (AMD EPYC, Intel Xeon)."]}